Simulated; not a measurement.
{"step": "H in the O vacancy → the vacancy + H on a nearby anion, in a cell of charge +1", "site": "a vacancy of O", "place": "0.1 Å into the GaAs from interface 1, the upper cation-terminated (001) face of GaAs under HfO₂", "stack": "HfO₂ on Ga-terminated GaAs(001)", "series": ["the reactions of one O vacancy (at O90, a vacancy of O) in a stack of HfO₂ on Ga-terminated GaAs(001), by the reagent"], "model": "The clean cell has 215 atoms and is 11.3 × 11.3 Å in the plane. It repeats 15 Å of GaAs and 13 Å of amorphous HfO₂, with no vacuum. The cell is a periodic stack of 15 Å of GaAs(001), at its own r²SCAN lattice in the plane, and 13 Å of amorphous HfO₂, of about 9.5 g/cm³. The channel's two faces have 30 Ga–O and 2 Ga–H bonds. The film has just enough oxygen to close every shell. The learned potentials NEP89 and PET-MAD melted the film and cooled it over about 160 ps, with restraints that kept the faces' chosen bonds, the layers and a small dipole, and kept it from crystallising. It was chosen from several such quenches for a clean gap and a weak field in the channel, in r²SCAN. r²SCAN made and undid 12 defects in it, to let it settle, and relaxed its atoms and its period. A real interface has many local structures, and this is only one model.", "method": "Plane-wave PAW DFT in our DFT code, with waves that fade out about a cutoff of 510 eV and end at 561, the one k-point (¼, ¼, ¼) and 0.01 eV of Gaussian smearing. A model of springs sketched routes for this step, with its possible partners and the sides from which they meet. A learned potential followed those, and proposed 4 routes. The meta-GGA r²SCAN took a single point at each one's top, and relaxed the ends of the lowest 3, with all atoms free in a fixed lattice. It ran a climbing-image nudged elastic band of five inner images on 1 of them. The screened hybrid HSE06 then relaxed that route's ends and band again. The values in the double range-separated hybrid HISS are single points on HSE06's structures. A charge's periodic images are removed by this study's own solution of Komsa and Pasquarello's model for layered dielectrics. A band edge is the bulk's in the same functional, lined up by the potential in its layer. Every functional's start, top and end were solved with a search for lower electronic states. This is one step at one site of one model, and another mechanism can be lower. The energies have no vibrations, tunnelling or temperature.", "known_errors": "Against 10 measured activation energies of H₂'s reaction with dangling bonds and of the H's loss, with zero-point terms, HSE06 was 0.35 eV off on average (16% of their size). That missed our marks, but beat predicting no change between like cases. The others' mean misses were: HISS 0.36 eV (17%), r²SCAN 0.39 eV (18%). At the Si and Ge of a channel, its barriers counted from H₂ in the gas were on average 0.33 eV too low (21%), and its energies to free an H atom 0.48 eV too high (18%). Some of the measured barriers count from H₂ dissolved in the oxide, which could move that first error by 0.1 eV (6%) either way. Those are all in Si, SiGe, SiC or SiO₂, and no other material's, passivant's or step's energy was checked. In 162 cases drawn at random, a wider search from another seed found a top over 0.1 eV lower in r²SCAN for 11, by up to 1.05 eV (65% of its barrier). In 124 cases, VASP's r²SCAN barrier on the same structures differed by 0.01 eV on average (0.9%).", "conventions": "The reaction energy is the end's less the start's. Each is this route's own local minimum, with the reactants or the products side by side, and their lowest form can lie well under it. Atoms keep their numbers in the clean stack, but for added ones and the site's own H, which follow those, and z runs across the layers. Each near atom is given in one periodic image, so a bond may cross the cell's edge. An IAO charge is an atom's charge in our DFT code's intrinsic atomic orbitals. This thin cell's gap is wider than the bulk's, so it can hold a carrier on atoms that it would leave in a thick layer.", "bonds_in_HSE06": {"broken": ["Ga81–H216", "Ga88–O121"], "formed": ["Ga81–Ga88", "O121–Hf126", "O121–H216"]}, "barrier_eV": {"HSE06": 1.51, "HISS": 1.7, "r²SCAN": 1.47}, "reverse_barrier_eV": {"HSE06": 1.19, "HISS": 1.28, "r²SCAN": 1.08}, "reaction_energy_eV": {"HSE06": 0.32, "HISS": 0.42, "r²SCAN": 0.39}, "agreement_of_the_functionals": {"spread_of_the_barrier": "0.23 eV, or 15% of HSE06's barrier", "all_give_the_reaction_energy_one_sign": true}, "paths": {"HSE06": {"distance_along_it_angstrom": [0.0, 0.7, 1.42, 2.1, 2.8, 3.47, 4.2], "uncorrected_energy_eV": [0.0, 0.1, 0.2, 0.56, 1.5, 0.6, 0.32], "lengths_angstrom": {"Ga81–Ga88": [3.69, 3.54, 3.56, 3.39, 3.14, 2.9, 2.74], "Ga81–H216": [1.61, 1.67, 1.75, 1.75, 2.02, 2.44, 2.83], "Ga88–O121": [1.97, 2.12, 2.78, 2.93, 2.81, 2.86, 2.91], "O121–Hf126": [3.28, 2.92, 2.42, 2.34, 2.49, 2.49, 2.4], "O121–H216": [2.41, 2.43, 2.57, 2.14, 1.38, 0.98, 0.96], "Hf205–H216": [2.6, 2.55, 2.49, 2.39, 2.27, 2.51, 2.81]}}, "r²SCAN": {"distance_along_it_angstrom": [0.0, 0.72, 1.38, 2.06, 2.72, 3.42, 4.12], "uncorrected_energy_eV": [0.0, 0.1, 0.16, 0.58, 1.45, 0.64, 0.38], "lengths_angstrom": {"Ga81–Ga88": [3.66, 3.53, 3.54, 3.36, 3.13, 2.88, 2.72], "Ga81–H216": [1.61, 1.68, 1.75, 1.75, 2.02, 2.45, 2.83], "Ga88–O121": [1.98, 2.2, 2.8, 2.93, 2.82, 2.87, 2.91], "O121–Hf126": [3.23, 2.82, 2.39, 2.33, 2.48, 2.46, 2.4], "O121–H216": [2.41, 2.44, 2.56, 2.1, 1.37, 0.98, 0.96], "Hf205–H216": [2.59, 2.5, 2.48, 2.38, 2.28, 2.52, 2.82]}}}, "hydrogen's_vibrations_in_r²SCAN": {"moving_atoms_with_all_others_held": ["H216"], "harmonic_modes_per_cm": {"start": [562, 836, 1684], "top": ["1295i", 1012, 1200], "end": [595, 841, 3605]}, "zero_point_energy_to_add_eV": {"barrier": {"H": -0.054, "D": -0.038}, "reverse_barrier": {"H": -0.175, "D": -0.124}, "reaction_energy": {"H": 0.121, "D": 0.086}}}, "rates": {"about": "Estimates as (kT/h) exp(−barrier/kT), with any zero-point term above, and with no entropy or tunnelling. They are for atoms that already lie as at that end, so the supply of a reactant isn't in them. A barrier under 0.15 eV has none, nor has a path with no top between its ends, or an end that is held or that lies over a dip. The isotope ratio is from the harmonic partition functions of the modes above. An error of 0.1 eV is a factor of 18 at 125 °C, and of 6 at 400 °C.", "forward at 125 °C": {"log10_per_second": {"HSE06": -5.5, "HISS": -7.9, "r²SCAN": -5.0}, "spread_in_decades": 2.9, "rate_over_that_with_D_for_every_moving_H": 1.8}, "forward at 400 °C": {"log10_per_second": {"HSE06": 2.2, "HISS": 0.8, "r²SCAN": 2.5}, "spread_in_decades": 1.7, "rate_over_that_with_D_for_every_moving_H": 1.6}, "reverse at 125 °C": {"log10_per_second": {"HSE06": 0.1, "HISS": -1.1, "r²SCAN": 1.5}, "spread_in_decades": 2.6, "rate_over_that_with_D_for_every_moving_H": 5.0}, "reverse at 400 °C": {"log10_per_second": {"HSE06": 5.5, "HISS": 4.9, "r²SCAN": 6.4}, "spread_in_decades": 1.5, "rate_over_that_with_D_for_every_moving_H": 2.7}}, "electrons_in_HSE06": {"gap of GaAs, eV": 1.25, "start": {"iao_charges": {"H216": -0.17, "Ga88": 0.62, "Ga81": 0.38, "Hf205": 1.51, "O121": -0.77}}, "top": {"iao_charges": {"H216": 0.13, "Ga88": 0.4, "Ga81": 0.3, "Hf205": 1.47, "O121": -0.78}}, "end": {"iao_charges": {"H216": 0.37, "Ga88": 0.26, "Ga81": 0.21, "Hf205": 1.47, "O121": -0.72}, "localised orbitals over the valence edge of GaAs": [{"eV": -0.79, "spin": "both", "filling": 1.0, "largest_shares": {"Ga81": 0.08, "Ga88": 0.08, "As75": 0.04, "As79": 0.04}}]}}, "ends_in_HSE06": {"start": [{"atom": "H216", "bonds_angstrom": {"Ga81": 1.612}}, {"atom": "Ga88", "bonds_angstrom": {"O100": 1.873, "O121": 1.969, "As80": 2.457, "As79": 2.583}, "bond_angles_degrees": [79.6, 97.2, 103.5, 116.4, 122.3, 138.6]}, {"atom": "Ga81", "bonds_angstrom": {"H216": 1.612, "O93": 1.857, "As75": 2.368, "As78": 2.39}, "bond_angles_degrees": [95.4, 99.0, 106.1, 116.7, 117.9, 119.4]}, {"atom": "Hf205", "bonds_angstrom": {"O203": 1.921, "O129": 2.014, "O177": 2.043, "O121": 2.044, "O93": 2.083}}, {"atom": "O121", "bonds_angstrom": {"Ga88": 1.969, "Hf205": 2.044, "Hf174": 2.093}, "bond_angles_degrees": [100.4, 103.6, 113.2]}], "end": [{"atom": "H216", "bonds_angstrom": {"O121": 0.961}}, {"atom": "Ga88", "bonds_angstrom": {"O100": 1.933, "As79": 2.462, "As80": 2.541, "Ga81": 2.736, "Hf205": 3.205}}, {"atom": "Ga81", "bonds_angstrom": {"O93": 1.888, "As75": 2.438, "As78": 2.45, "Ga88": 2.736}, "bond_angles_degrees": [100.1, 107.3, 108.8, 111.6, 113.4, 114.7]}, {"atom": "Hf205", "bonds_angstrom": {"O203": 1.929, "O129": 1.986, "O177": 2.009, "O93": 2.085, "O121": 2.235, "Ga88": 3.205}}, {"atom": "O121", "bonds_angstrom": {"H216": 0.961, "Hf174": 2.174, "Hf205": 2.235, "Hf126": 2.401}, "bond_angles_degrees": [90.0, 92.7, 100.9, 117.5, 123.2, 131.2]}]}, "near_atoms_in_HSE06_angstrom": {"start": {"H216": [-0.58, 1.1, -0.82], "O121": [-0.18, -0.55, 0.89], "Ga88": [-1.67, -0.74, -0.4], "Ga81": [0.74, 1.93, -1.25], "Hf205": [-0.07, 1.31, 1.72], "O93": [1.34, 2.2, 0.48], "O100": [-2.42, -1.56, 1.11], "As80": [-0.44, -2.0, -2.11], "Hf174": [-0.82, -1.67, 2.54], "O91": [2.45, -1.93, -0.06], "O203": [-1.79, 2.17, 1.71], "As75": [2.44, 0.73, -2.37], "Ga83": [1.18, -3.15, -0.72], "O129": [-0.14, 0.15, 3.37], "O95": [0.62, -3.45, 1.07], "Hf126": [2.46, -2.15, 1.98], "O114": [2.61, -0.14, 2.48], "Ga84": [3.67, -0.7, -0.81], "As79": [-3.23, 0.78, -1.78], "O177": [0.87, 2.65, 2.94], "O139": [1.03, -2.02, 3.44], "As78": [-0.33, 3.76, -2.36], "Hf159": [2.51, 3.24, 1.75], "Ga70": [-1.91, 2.18, -3.44]}, "top, those over 0.1 Å from the start": {"H216": [0.0, 0.0, 0.0], "O121": [0.44, -0.68, 1.12], "Ga88": [-1.76, -0.47, -0.62], "Ga81": [0.55, 1.6, -1.1], "Hf205": [-0.04, 1.27, 1.88], "O100": [-2.21, -1.2, 1.05], "Hf174": [-0.71, -1.73, 2.51], "O91": [2.51, -2.04, -0.16], "As75": [2.35, 0.66, -2.36], "O129": [-0.15, 0.11, 3.49], "O95": [0.51, -3.43, 1.07], "Hf126": [2.41, -1.99, 1.89], "O114": [2.64, -0.04, 2.56], "As79": [-3.38, 0.84, -1.91], "As78": [-0.36, 3.55, -2.28], "Ga70": [-1.97, 2.17, -3.52]}, "end, those over 0.1 Å from the start": {"H216": [0.67, -0.88, 0.22], "O121": [0.63, -0.71, 1.17], "Ga88": [-1.62, -0.19, -0.6], "Ga81": [0.38, 1.61, -1.08], "Hf205": [-0.13, 1.28, 1.83], "O93": [1.23, 2.15, 0.51], "O100": [-2.04, -1.04, 1.08], "Hf174": [-0.69, -1.78, 2.52], "O91": [2.49, -2.04, -0.13], "O203": [-1.85, 2.17, 1.84], "As75": [2.29, 0.71, -2.3], "O95": [0.47, -3.43, 1.07], "Hf126": [2.49, -2.03, 1.94], "O114": [2.74, -0.09, 2.59], "As79": [-3.4, 0.86, -1.93], "O139": [1.13, -2.06, 3.5], "As78": [-0.38, 3.6, -2.29], "Ga70": [-1.99, 2.2, -3.52]}}, "run_times": ["r²SCAN relaxation in our DFT code (215 atoms): 188 s on 16 vCPUs (AMD EPYC).", "r²SCAN single point with a search for lower states in our DFT code, 4 runs (215 atoms): 187 to 334 s each on 32 vCPUs (AMD EPYC).", "sketches of the reaction's routes from a model of springs: 5 s on 2 vCPUs (AMD EPYC).", "searches for saddles and their ends with a learned potential, and not DFT (215 atoms): 33 s on one shared H100.", "r²SCAN single point in our DFT code, 4 runs (215 atoms): 99 to 202 s each on 16 vCPUs (Intel Xeon).", "r²SCAN relaxation of a reaction's end in our DFT code, 6 runs (215 atoms): 187 to 671 s each on 16 vCPUs (AMD EPYC, Intel Xeon).", "r²SCAN elastic band in our DFT code (215 atoms): 46 s on one H100.", "HSE06 relaxation in our DFT code (215 atoms): 30 s on one H200.", "HSE06 single point with a search for lower states in our DFT code (215 atoms): 75 s on one H200.", "HSE06 relaxation of a reaction's end in our DFT code, 2 runs (215 atoms): 330 to 756 s each on 32 vCPUs (Intel Xeon).", "HSE06 elastic band in our DFT code (215 atoms): 122 s on one H100.", "HSE06 single point with a search for lower states in our DFT code, 3 runs (215 atoms): 66 to 68 s each on one H100.", "HISS single point with a search for lower states in our DFT code, 3 runs (215 atoms): 84 to 85 s each on one H100.", "HISS single point with a search for lower states in our DFT code (215 atoms): 84 s on one H200.", "r²SCAN displacements of hydrogen in our DFT code, 3 runs (215 atoms): 275 to 1,504 s each on 16 vCPUs (AMD EPYC, Intel Xeon, Intel Xeon 6975P-C)."]}